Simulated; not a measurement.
{"formula": "CsPtO2", "space_group": "Cmcm", "property": "effective masses", "method": {"name": "r²SCAN+rVV10 without spin–orbit coupling or phonons, as the bare bands' conductivity masses, averaged over each edge's carriers at 300 K", "program": "The DFT code and BoltzTraP2 26.3.1"}, "notes": ["A carrier's mass is the harmonic mean over directions.", "The distance to the next band is the least at one k-point, among the states within 0.1 eV of the edge.", "The masses are averaged over magnetic domains.", "Spin–orbit coupling on its heavy atoms can change the masses markedly.", "The moments are held in their order, which a real crystal may have lost at 300 K. Another order, even of nearly the same energy, can halve or double a heavy mass.", "Values are capped at 50 mₑ. A heavier mass is only rough, and the interpolation's noise can make it far too light.", "The remaining notes are on the crystal's structure and ground state.", "r²SCAN+rVV10 can choose the wrong magnetic order, or give one to a crystal that really has none."], "caution": "Some of these results are doubtful; see the notes after them.", "values": {"electron_mass_mₑ": 13, "electron_masses_by_direction_mₑ": {"along c": 4.9, "along b": "over 50", "along a": "over 50"}, "electron_density_of_states_mass_mₑ": 22, "effective_density_of_conduction_states_at_300_K_per_cm3": 2.6e+21, "distance_to_the_next_conduction_band_of_its_spin_eV": 0.0, "hole_mass_mₑ": 1.7, "hole_masses_by_direction_mₑ": {"along c": 0.56, "along b": "over 50", "along a": "over 50"}, "hole_density_of_states_mass_mₑ": 12, "effective_density_of_valence_states_at_300_K_per_cm3": 1.1e+21, "distance_to_the_next_valence_band_of_its_spin_eV": 0.02}, "structure": {"cell": {"a": 5.104, "b": 12.312, "c": 6.063}, "sites": [["Cs", "4c", 0, 0.1915, 0.25], ["Pt", "4c", 0, 0.4971, 0.25], ["O", "8f", 0, 0.3982, 0.5056]], "relaxed_in": "r²SCAN+rVV10", "starting_structure": "a calculated one from the Alexandria database"}, "ground_state": {"method": "r²SCAN+rVV10", "program": "dft", "energy_above_hull_meV_per_atom": 42, "magnetic_order": "antiferromagnetic"}, "notes_on_the_results": {"notes": ["Electrons: 4.89 mₑ along c, 67 along b and 84 along a, with a harmonic mean of 13.0. Their density-of-states mass, with all bands and valleys, is 21.9 mₑ. At the edge's own wavevector, the next band of its spin lies 0.04 eV higher. Among the states within 0.1 eV of the edge, that vertical distance falls to zero.", "Holes: 0.56 mₑ along c, 190 along b and 370 along a, with a harmonic mean of 1.67. Their density-of-states mass, with all bands and valleys, is 12.4 mₑ. At the edge's own wavevector, the next band of its spin lies 0.04 eV lower. Among the states within 0.1 eV of the edge, that vertical distance falls to about 0.02 eV.", "The gap of these bands, 0.63 eV, is well under HSE06's, 1.64, so their edges may be other states than the real ones, or have other shapes.", "The magnetic cell is twice as large as the crystal's primitive cell. That folds the bands, so the next band can be the same one, brought from another wavevector.", "The remaining notes are on the crystal's structure and ground state.", "In its magnetic order, a distortion strains the crystal by up to 0.7% and shifts atoms by up to 0.01 Å, which is averaged out in the structure that is given.", "Where a spin is spread over several atoms, as here, the gap in r²SCAN+rVV10 was typically about half of HSE06's in our tests."], "on_the_method": {"known_error": "We have no test on magnets or on bands as narrow as its electrons', whose masses depend strongly on the functional, and whose real carriers often hop as small polarons."}}, "run_times": {"this_property": ["r²SCAN+rVV10 single point with band energies, 6 runs (16 atoms, 144 k-points, spin-polarised): from 20 s (bands at 2 k-points) to 98 s (bands at 273 k-points) on 16 vCPUs, summing to 6.5 min.", "BoltzTraP2, band interpolation and Boltzmann transport (16 atoms, 14 bands, 607 irreducible k-points): 9 s on 4 vCPUs (Intel Xeon).", "Together these used 1.7 vCPU-hours."]}}